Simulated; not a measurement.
{"formula": "CaHfTeO6", "space_group": "P-31c", "property": "infrared spectrum", "method": {"name": "r²SCAN, from the harmonic vibrations at Γ and the Born charges", "program": "dft", "known_error": "In our tests of r²SCAN on 200 measured infrared and Raman lines of 41 crystals, half of the frequencies were within 1.6% and nine in ten within 7%, soft ones worst, but no intensity was compared with a measurement."}, "notes": ["By symmetry, the optical modes are 3A1g + 8Eg, seen in Raman spectra alone; 5A2u + 9Eu, seen in infrared spectra alone; and 4A1u + 5A2g, seen in neither.", "Only a few kinds of bond are examined in naming a mode's motion, so it may also stretch others.", "The lines are at their harmonic, transverse frequencies. Stability away from Γ wasn't calculated. Intensities are areas, averaged over directions and for a mole of the formula as it's written. A relative one has the largest as 100, and is null where symmetry forbids the line. Brackets give the direction of the field that is absorbed. Only the main shares of the kinetic energy are given.", "The values leave out spin–orbit coupling.", "The remaining notes are on the crystal's structure and ground state.", "The gap in r²SCAN is typically 20 to 30% too narrow, by our tests."], "structure": {"cell": {"a": 5.349, "c": 9.855}, "sites": [["Ca", "2b", 0, 0, 0], ["Hf", "2c", "1/3", "2/3", 0.25], ["Te", "2d", "2/3", "1/3", 0.25], ["O", "12i", 0.0223, 0.3794, 0.641]], "relaxed_in": "r²SCAN", "starting_structure": "a calculated one from the Alexandria database"}, "values": {"infrared_active_lines": 14, "strongest_line_cm-1": 455, "its_intensity_km_per_mol": 2289, "total_intensity_km_per_mol": 6541, "highest_polar_longitudinal_frequency_cm-1": 725, "lines": [{"frequency_cm-1": 64, "symmetry": "Eg", "relative_intensity": null, "raman_active": true, "kinetic_energy": "Hf 48%, Te 30%, O 21%"}, {"frequency_cm-1": 76, "symmetry": "A2g", "relative_intensity": null, "raman_active": false, "kinetic_energy": "Hf 93%"}, {"frequency_cm-1": 94, "symmetry": "A2u (∥ c)", "relative_intensity": 1, "raman_active": false, "kinetic_energy": "Hf 49%, Te 36%"}, {"frequency_cm-1": 115, "symmetry": "A2g", "relative_intensity": null, "raman_active": false, "kinetic_energy": "Te 75%, O 24%"}, {"frequency_cm-1": 171, "symmetry": "Eu (⊥ c)", "relative_intensity": 0, "raman_active": false, "kinetic_energy": "Ca 91%"}, {"frequency_cm-1": 182, "symmetry": "A2u (∥ c)", "relative_intensity": 9, "raman_active": false, "kinetic_energy": "Ca 60%, O 34%"}, {"frequency_cm-1": 188, "symmetry": "Eu (⊥ c)", "relative_intensity": 6, "raman_active": false, "kinetic_energy": "Ca 81%"}, {"frequency_cm-1": 194, "symmetry": "Eu (⊥ c)", "relative_intensity": 7, "raman_active": false, "kinetic_energy": "O 78%"}, {"frequency_cm-1": 218, "symmetry": "Eg", "relative_intensity": null, "raman_active": true, "kinetic_energy": "O 61%, Hf 24%, Te 16%"}, {"frequency_cm-1": 250, "symmetry": "Eu (⊥ c)", "relative_intensity": 34, "raman_active": false, "kinetic_energy": "O 40%, Hf 36%, Te 16%"}, {"frequency_cm-1": 255, "symmetry": "A1u", "relative_intensity": null, "raman_active": false, "kinetic_energy": "Ca 96%"}, {"frequency_cm-1": 260, "symmetry": "Eg", "relative_intensity": null, "raman_active": true, "kinetic_energy": "O 64%, Hf 25%"}, {"frequency_cm-1": 260, "symmetry": "A2u (∥ c)", "relative_intensity": 3, "raman_active": false, "kinetic_energy": "O 57%, Ca 31%"}, {"frequency_cm-1": 266, "symmetry": "A2g", "relative_intensity": null, "raman_active": false, "kinetic_energy": "O 91%"}, {"frequency_cm-1": 317, "symmetry": "A1u", "relative_intensity": null, "raman_active": false, "kinetic_energy": "O 98%"}, {"frequency_cm-1": 339, "symmetry": "Eu (⊥ c)", "relative_intensity": 25, "raman_active": false, "kinetic_energy": "O 70%, Te 27%"}, {"frequency_cm-1": 339, "symmetry": "A1g", "relative_intensity": null, "raman_active": true, "kinetic_energy": "O 100%"}, {"frequency_cm-1": 350, "symmetry": "Eg", "relative_intensity": null, "raman_active": true, "kinetic_energy": "O 74%, Te 26%"}, {"frequency_cm-1": 455, "symmetry": "Eu (⊥ c)", "relative_intensity": 100, "raman_active": false, "kinetic_energy": "O 88%"}, {"frequency_cm-1": 466, "symmetry": "Eg", "relative_intensity": null, "raman_active": true, "kinetic_energy": "O 91%"}, {"frequency_cm-1": 506, "symmetry": "A2u (∥ c)", "relative_intensity": 25, "raman_active": false, "kinetic_energy": "O 85%"}, {"frequency_cm-1": 510, "symmetry": "Eg", "relative_intensity": null, "raman_active": true, "kinetic_energy": "O 99%"}, {"frequency_cm-1": 514, "symmetry": "Eu (⊥ c)", "relative_intensity": 31, "raman_active": false, "kinetic_energy": "O 99%"}, {"frequency_cm-1": 534, "symmetry": "A2g", "relative_intensity": null, "raman_active": false, "kinetic_energy": "O 97%"}, {"frequency_cm-1": 565, "symmetry": "Eu (⊥ c)", "relative_intensity": 7, "raman_active": false, "kinetic_energy": "O 98%", "motion": "stretches Te–O"}, {"frequency_cm-1": 574, "symmetry": "Eg", "relative_intensity": null, "raman_active": true, "kinetic_energy": "O 98%", "motion": "stretches Te–O"}, {"frequency_cm-1": 596, "symmetry": "A2u (∥ c)", "relative_intensity": 19, "raman_active": false, "kinetic_energy": "O 88%", "motion": "stretches Te–O"}, {"frequency_cm-1": 645, "symmetry": "A1g", "relative_intensity": null, "raman_active": true, "kinetic_energy": "O 100%"}, {"frequency_cm-1": 646, "symmetry": "Eu (⊥ c)", "relative_intensity": 18, "raman_active": false, "kinetic_energy": "O 93%", "motion": "stretches Te–O"}, {"frequency_cm-1": 648, "symmetry": "Eg", "relative_intensity": null, "raman_active": true, "kinetic_energy": "O 93%", "motion": "stretches Te–O"}, {"frequency_cm-1": 649, "symmetry": "A1u", "relative_intensity": null, "raman_active": false, "kinetic_energy": "O 98%"}, {"frequency_cm-1": 684, "symmetry": "A2g", "relative_intensity": null, "raman_active": false, "kinetic_energy": "O 81%, Te 16%", "motion": "stretches Te–O"}, {"frequency_cm-1": 686, "symmetry": "A1g", "relative_intensity": null, "raman_active": true, "kinetic_energy": "O 100%", "motion": "stretches Te–O"}, {"frequency_cm-1": 691, "symmetry": "A1u", "relative_intensity": null, "raman_active": false, "kinetic_energy": "O 100%", "motion": "stretches Te–O"}]}, "ground_state": {"method": "r²SCAN", "program": "dft", "energy_above_hull_meV_per_atom": 27, "magnetic_order": "none"}, "notes_on_the_results": {"notes": ["The Born charges, as means over directions and each element's atoms, are 2.64 for Ca, 4.71 for Hf, 4.81 for Te and −2.03 for O. A line's dipole needn't follow from the mean Born charges, since their principal values run from 2.97 to 5.57 for Hf, from 3.44 to 5.50 for Te and from −2.90 to −1.12 for O."]}, "run_times": {"this_property": ["r²SCAN DFPT Γ-point phonons, permittivity and Born charges with their ground state (18 atoms, 48 k-points, further k-points of its own for the field's response): 46 s on 16 vCPUs (Intel Xeon)."]}}